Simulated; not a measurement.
{"formula": "Ca3IrGa3", "space_group": "C2/m", "property": "Mössbauer parameters", "of": {"nucleus": "193Ir"}, "method": {"name": "r²SCAN", "program": "dft", "known_error": "These runs use's own PAW data, which differ from the ground state's."}, "notes": ["Spin–orbit coupling is left out, which can move the gradients at and beside Ir. In our tests it moved some heavy elements' by next to nothing, and Bi's in Bi₂Se₃ by over half."], "values": {"sites": {"Ir": {"isomer_shift_mm_per_s": 0.48, "quadrupole_splitting_mm_per_s": 1.39, "Vzz_1e21_V_per_m2": 8.27, "asymmetry": 0.75, "Vzz_axis": "at 82° to its shortest bond (to Ga)"}}}, "structure": {"cell": {"a": 10.775, "b": 4.441, "c": 14.603, "beta": 110.79}, "sites": [["Ca", "4i", 0.0248, 0, 0.3857], ["Ca", "4i", 0.1042, 0, 0.9235], ["Ca", "4i", 0.2529, 0, 0.2346], ["Ir", "4i", 0.26, 0, 0.5945], ["Ga", "4i", 0.3496, 0, 0.4568], ["Ga", "4i", 0.3962, 0, 0.9221], ["Ga", "4i", 0.4377, 0, 0.7583]], "relaxed_in": "r²SCAN", "starting_structure": "a calculated one from the Alexandria database"}, "ground_state": {"method": "r²SCAN", "program": "dft", "energy_above_hull_meV_per_atom": 36, "magnetic_order": "none"}, "notes_on_the_results": {"notes": ["The parameters are for atoms at rest. Velocities are for the γ ray of 73 keV. The splitting has the sign of eQVzz, for the ground level's tabulated quadrupole moment Q of +751 mb (Stone, IAEA, INDC(NDS)-0833, 2021).", "By Löwdin's projections in the DFT code, Ir's d orbitals hold 8.17 electrons, and dxy + dx²−y² − (dxz + dyz)/2 − dz² is +0.01, with z along the axis of Vzz. These counts move charge from anions to cations, so they compare only between sites with like neighbours, and to about 0.03 electron. A positive imbalance makes Vzz more positive, but uneven p orbitals, which aren't counted, often outweigh it.", "The isomer shift is against Ir metal, from the density at the nucleus by a straight line that is fitted to the measured shifts of 7 sites. So few sites make the known error itself unsure, and five of them are complex ions, which we calculated in salts of our own choice."]}, "run_times": {"this_property": ["r²SCAN single point with electric field gradients (14 atoms, 720 k-points): 35 s on 16 vCPUs (Intel Xeon).", "r²SCAN single point with electric field gradients on a coarser k-mesh as a check (14 atoms, 288 k-points): 74 s on 4 vCPUs (Intel Xeon).", "r²SCAN single point (14 atoms, 288 k-points): 24 s on 16 vCPUs (AMD EPYC).", "Together these used 21 vCPU-minutes."]}}